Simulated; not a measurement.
{"formula": "Mg3HgS4", "space_group": "P-43m", "property": "Seebeck coefficient against doping and temperature", "of": {"carriers": "holes"}, "method": {"name": "Boltzmann equation at a constant relaxation time, on HSE06's bands with spin–orbit coupling, as our own script fitted them to its levels and r²SCAN's", "program": "The DFT code and BoltzTraP2 26.3.1", "known_error": "In our only tests with gaps over 1 eV in r²SCAN, on three oxides and TiCoSb, whose gaps reach 2.2 eV, it fell short of all 14 measured coefficients, typically by a third."}, "notes": ["BoltzTraP2 interpolated the bands from 132 k-points that symmetry leaves distinct, and misses further points near the edges by about 1 meV.", "Each mass is that of one parabolic band with as many holes and the same conductivity or Seebeck coefficient.", "While one sign of carrier conducts, the coefficient depends on how the relaxation time changes with energy, and not on its length. The second set of values has scattering in proportion to the density of states, which in doped crystals missed measurements by more, nearly always falling short, and sometimes had the wrong sign.", "Doping only moves the Fermi level in the static crystal's bands, which is crude at 10²¹ per cm³. Phonon drag and polarons are left out, and whether the crystal can be so doped or so heated isn't calculated.", "The remaining notes are on the crystal's structure and ground state.", "The gap in r²SCAN is typically 20 to 30% too narrow, by our tests."], "caution": "Some of these results are doubtful; see the notes after them.", "structure": {"cell": {"a": 5.724}, "sites": [["Mg", "3c", 0, 0.5, 0.5], ["Hg", "1a", 0, 0, 0], ["S", "4e", 0.2587, 0.2587, 0.2587]], "relaxed_in": "r²SCAN", "starting_structure": "a calculated one, made by putting other elements into a structure from the Materials Project or the Crystallography Open Database and relaxing it with the learned potential PET-OMat"}, "values": {"net_doping_per_cm3": [1e+18, 1e+19, 1e+20, 1e+21], "seebeck_coefficient_microvolt_per_K": {"300 K": [663, 466, 275, 122], "600 K": [775, 577, 380, 196], "900 K": [823, 625, 427, 233]}, "seebeck_coefficient_with_scattering_by_density_of_states_microvolt_per_K": {"300 K": [577, 381, 196, 64], "600 K": [692, 494, 299, 128], "900 K": [759, 560, 364, 180]}, "conductivity_over_relaxation_time_1e18_per_ohm_m_s": {"300 K": [0.018, 0.18, 1.8, 18], "600 K": [0.017, 0.17, 1.7, 17], "900 K": [0.016, 0.16, 1.6, 15]}, "fermi_level_below_the_valence_band_top_eV": {"300 K": [-0.13, -0.07, 0.0, 0.1], "600 K": [-0.32, -0.2, -0.08, 0.06], "900 K": [-0.54, -0.36, -0.18, 0.01]}, "conductivity_mass_in_electron_masses": {"300 K": [1.6, 1.6, 1.6, 1.6], "600 K": [1.6, 1.6, 1.6, 1.7], "900 K": [1.8, 1.8, 1.8, 1.9]}, "seebeck_mass_in_electron_masses": {"300 K": [3.7, 3.7, 3.9, 4.6], "600 K": [4.4, 4.4, 4.5, 4.6], "900 K": [4.3, 4.3, 4.3, 4.2]}, "highest_power_factor_over_relaxation_time_1e10_W_per_m_K2_s": {"300 K": 27, "600 K": 64, "900 K": 81}, "doping_at_that_power_factor_per_cm3": {"300 K": 1e+21, "600 K": 1e+21, "900 K": 1e+21}, "seebeck_coefficient_at_that_power_factor_microvolt_per_K": {"300 K": 122, "600 K": 196, "900 K": 233}, "gap_of_these_bands_eV": 2.95}, "ground_state": {"method": "r²SCAN", "program": "dft", "energy_above_hull_meV_per_atom": 34, "magnetic_order": "none"}, "notes_on_the_results": {"notes": ["The bands are r²SCAN's, corrected by a fit to HSE06's own levels at 49 k-points. Near the edges the fit misses a point that is left out of it by about 1 meV, on average.", "The bands have a gap of 2.95 eV, against a gap of 2.38 eV in r²SCAN with spin–orbit coupling.", "Within 0.3 eV of their top, the valence bands have maxima at Γ (one valley, shared by 2 bands), at Γ (one valley, 0.10 eV lower), at R (one valley, shared by 2 bands, 0.12 eV lower) and at R (one valley, 0.25 eV lower). Valleys with a barrier of under 15 meV between them count as one.", "The highest power factor is sought among the dopings of 10¹⁷ to 10²¹ per cm³ that give the coefficient the carriers' own sign, and leave the Fermi level within 0.5 eV of the gap. At 300, 600 and 900 K it is still rising at one of those limits."]}, "run_times": {"this_property": ["r²SCAN+SOC single point with band energies, 3 runs (8 atoms, 54 k-points): from 16 s (bands at 4 k-points) to 25 s (bands at 19 k-points) on 4 vCPUs (Intel Xeon), summing to 62 s.", "r²SCAN+SOC single point with band energies, 2 runs (8 atoms, 54 k-points): 16 s (bands at 59 k-points) and 20 s (bands at 79 k-points) on 16 vCPUs (Intel Xeon).", "Gaussian-process model of a hybrid's correction to the bands, 3 runs: 1 to 3 s each on 4 vCPUs (AMD EPYC), summing to 6 s.", "HSE06+SOC single point with band energies, 2 runs (8 atoms, 3×3×3 k-mesh, light settings): 69 s (bands at 20 k-points) and 92 s (bands at 25 k-points) on 16 vCPUs (Intel Xeon).", "BoltzTraP2, band interpolation and Boltzmann transport (8 atoms, 18 bands, 132 irreducible k-points): 8 s on 4 vCPUs (AMD EPYC).", "BoltzTraP2, band interpolation and search for valleys (8 atoms, 18 bands, 132 irreducible k-points): 3 s on 4 vCPUs (AMD EPYC).", "Together these used 58 vCPU-minutes."]}}